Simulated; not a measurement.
{"material": "amorphous Al₀.₅Ga₀.₅O₀.₉₁N₀.₃₉ on monolayer WS₂", "family": "amorphous insulators on monolayer channels", "design": {"channel": "WS2", "host": "Al", "guest": "Ga", "share": 0.5, "nitrogen": 0.3}, "what": "one periodic stack of amorphous Al₀.₅Ga₀.₅O₀.₉₁N₀.₃₉ and monolayer WS₂, with two interfaces", "formula": "Al31Ga31W12H8N26O58S24", "method": "A stack is periodic, with one perfect trigonal prismatic sheet of 12 formula units between the two faces of a film of the insulator. The film was melted and quenched alone by the learned potential PET-MAD, with every mass set to 25 u, and four hydrogens on each face, which extra anions balance (two H₂O in an oxide). Restraints kept it within 21 Å, the anions apart, and each hydrogen on an anion near its face. That potential, with D3's dispersion, laid the sheet on the film and set the stack's height. Then r²SCAN+rVV10 relaxed its atoms for up to about eight steps at Γ, and r²SCAN at one other k-point lined up the sheet and the film's middle by the potentials at their atoms. The insulator's edges are medians over 6 cells of the glass alone, which PET-MAD quenched and r²SCAN relaxed. They are from PBE0 with 1/ε∞ of exact exchange, in one snapshot of PET-MAD's zero-point and 300 K vibrations. The sheet is cut from the 2H crystal, as r²SCAN+rVV10 relaxes that. Its edges are the free sheet's in HSE06, each moved as spin–orbit coupling moves r²SCAN's. The code is our DFT code, but for the crystal, the spin–orbit shifts and the glass's ε∞, which are VASP's.", "check_against_measurements": {"summary": "This method failed its check, against 20 barriers for holes by photoemission on MoS₂ and WS₂ of one or more layers. A change of insulator was 1.31 eV off (root mean square), where 0.5 was allowed and predicting no change gives 1.28. The values were 1.0 eV off, and the worst, one each of TiO₂ and ZnO, 2.5 eV. Three changes of channel on silica were 0.95 eV off, against 0.57. Six conduction edges by internal photoemission were from 0.4 eV too low to 1.4 eV too high. These figures are from before hydrogen was tethered to the anions in the melt. The channel's gap, which the barrier for electrons subtracts, is unchecked, as are the density, the permittivity and the bonds.", "properties": {}}, "caveats": ["The barriers rest on the dipoles of the film's faces, which the potential and the assumed amount of hydrogen set, and the standard errors leave that out. The potential feels no long-range field, and nothing keeps a film unpolarised. So a stack's barriers are for the film's middle, between faces whose own can differ by 2 eV. An insulator that is grown on a sheet may meet it quite differently, and its screening of the sheet's gap isn't included.", "A stack has a gap if r²SCAN gives it over 0.3 eV at its one k-point. The others are averaged in, and the mean is unsound if they are the majority.", "By our own rule, a cell is partly crystallised if its cations' strongest Bragg peak is over half a perfect crystal's. Glassy ones have 0.15 to 0.4 of it, and some lie between.", "The hybrid's gaps of these glasses can miss those of real films by about 2 eV either way. Silica's is 9.9 eV against a measured 8.9 (Afanas'ev and Stesmans, 2000).", "The quick quench leaves defects in some films, such as molecules of water, or silicon with under four anions."], "against_photoemission": "This very pair wasn't compared. In the check's Al₂O₃ on monolayer WS₂, the barrier for holes is 0.32 eV above one group's measured value. Nitrogen moves the valence edge, and this design may miss by another amount.", "this_stack": {"electron_barrier_ev": 0.824, "hole_barrier_ev": 1.367, "r2scan_gap_at_one_k_point_ev": 2.173}, "mean_of_all_stacks": {"electron_barrier_ev": 0.538, "hole_barrier_ev": 1.65, "percent_with_a_gap": 100.0}, "partly_crystallised": false, "strongest_bragg_peak_of_the_cations": 0.202, "closest_pair_across_without_hydrogen": {"atoms": "S–Al", "angstrom": 2.67}, "hydrogens_on_no_anion": 0, "oxygens_with_two_or_more_hydrogens": 0, "quench_ps": 15.3, "structure_from_learned_potential": {"lattice_angstrom": [[10.97, 0.0, 0.0], [-5.485, 9.5, 0.0], [0.0, 0.0, 27.115]], "sites_fractional": [["W", 0.1833, 0.7116, 0.0616], ["S", 0.8493, 0.3782, 0.0043], ["S", 0.8495, 0.3784, 0.1197], ["W", 0.35, 0.0452, 0.0623], ["S", 0.0152, 0.7134, 0.0053], ["S", 0.0162, 0.7114, 0.1195], ["W", 0.1837, 0.2131, 0.0628], ["S", 0.8514, 0.8799, 0.005], ["S", 0.849, 0.8785, 0.1194], ["W", 0.3483, 0.544, 0.0611], ["S", 0.0171, 0.2117, 0.0047], ["S", 0.0157, 0.2122, 0.1199], ["W", 0.5161, 0.8788, 0.0612], ["S", 0.1817, 0.5449, 0.0036], ["S", 0.1831, 0.5453, 0.1192], ["W", 0.5163, 0.3788, 0.0622], ["S", 0.1837, 0.0472, 0.0059], ["S", 0.1837, 0.0459, 0.1203], ["W", 0.683, 0.7113, 0.0615], ["S", 0.3493, 0.3773, 0.0043], ["S", 0.3504, 0.3802, 0.1198], ["W", 0.8496, 0.0457, 0.0623], ["S", 0.5167, 0.7117, 0.0036], ["S", 0.5147, 0.7114, 0.1178], ["W", 0.6833, 0.2118, 0.062], ["S", 0.349, 0.8791, 0.0039], ["S", 0.3503, 0.878, 0.1192], ["W", 0.8489, 0.5441, 0.0619], ["S", 0.516, 0.2117, 0.0045], ["S", 0.5168, 0.2119, 0.1197], ["W", 0.0171, 0.8796, 0.0627], ["S", 0.6829, 0.5446, 0.0042], ["S", 0.6833, 0.5462, 0.1195], ["W", 0.016, 0.3788, 0.0618], ["S", 0.6841, 0.0457, 0.0042], ["S", 0.6819, 0.0438, 0.1194], ["N", 0.8977, 0.142, 0.5707], ["Ga", 0.42, 0.2736, 0.6249], ["Al", 0.4176, 0.8997, 0.8439], ["Al", 0.9755, 0.2197, 0.511], ["O", 0.0471, 0.0829, 0.7253], ["O", 0.5036, 0.5601, 0.3617], ["O", 0.0931, 0.7051, 0.6412], ["N", 0.3, 0.2994, 0.6682], ["Al", 0.9748, 0.7132, 0.4011], ["O", 0.5286, 0.7783, 0.6311], ["Al", 0.9931, 0.5397, 0.6109], ["Ga", 0.0106, 0.4978, 0.7506], ["N", 0.0496, 0.2053, 0.8239], ["N", 0.3648, 0.3911, 0.8], ["Ga", 0.6416, 0.6952, 0.2698], ["O", 0.9161, 0.0909, 0.4632], ["O", 0.0003, 0.2878, 0.3656], ["Ga", 0.6224, 0.7058, 0.595], ["O", 0.311, 0.7857, 0.6929], ["N", 0.2116, 0.0976, 0.5053], ["O", 0.3662, 0.9142, 0.7807], ["O", 0.0719, 0.0852, 0.3777], ["Ga", 0.2068, 0.4134, 0.6653], ["Al", 0.3913, 0.7844, 0.7476], ["Ga", 0.3268, 0.7113, 0.6338], ["Al", 0.6941, 0.7158, 0.3802], ["O", 0.344, 0.8504, 0.5911], ["Al", 0.2318, 0.3245, 0.8503], ["Al", 0.1757, 0.1009, 0.6768], ["O", 0.5188, 0.345, 0.57], ["O", 0.5749, 0.8595, 0.7374], ["O", 0.2161, 0.5041, 0.3545], ["Ga", 0.9667, 0.7938, 0.6183], ["N", 0.6243, 0.4948, 0.7292], ["O", 0.5295, 0.3334, 0.8701], ["Ga", 0.4802, 0.4041, 0.3197], ["Ga", 0.2711, 0.2782, 0.4866], ["Al", 0.4775, 0.4379, 0.418], ["Ga", 0.0351, 0.0327, 0.8037], ["O", 0.2745, 0.2126, 0.8896], ["Ga", 0.2292, 0.991, 0.4539], ["Ga", 0.8022, 0.7283, 0.8227], ["O", 0.3138, 0.6417, 0.7894], ["O", 0.8636, 0.2945, 0.5033], ["O", 0.7469, 0.2805, 0.8588], ["Ga", 0.6523, 0.5624, 0.5001], ["Al", 0.6973, 0.957, 0.7869], ["N", 0.6684, 0.0946, 0.3874], ["O", 0.8951, 0.5706, 0.9134], ["Al", 0.8898, 0.9078, 0.7168], ["Ga", 0.907, 0.4774, 0.4907], ["O", 0.8373, 0.4452, 0.7202], ["O", 0.5712, 0.6652, 0.5277], ["O", 0.5922, 0.3086, 0.6556], ["N", 0.0699, 0.015, 0.6216], ["N", 0.166, 0.3676, 0.5098], ["O", 0.0712, 0.491, 0.4396], ["Al", 0.4977, 0.0158, 0.4998], ["O", 0.8411, 0.5865, 0.6263], ["Al", 0.6989, 0.4314, 0.599], ["N", 0.4255, 0.8141, 0.3384], ["O", 0.8244, 0.6701, 0.3617], ["N", 0.9494, 0.7902, 0.6951], ["N", 0.871, 0.4195, 0.3407], ["O", 0.9743, 0.7312, 0.8355], ["N", 0.2784, 0.2816, 0.3125], ["N", 0.5558, 0.345, 0.3751], ["Ga", 0.8543, 0.4896, 0.8535], ["Al", 0.2189, 0.4705, 0.4476], ["Al", 0.0524, 0.4839, 0.3734], ["O", 0.539, 0.1699, 0.4652], ["O", 0.3844, 0.6362, 0.4384], ["O", 0.8136, 0.816, 0.5894], ["N", 0.107, 0.3973, 0.7269], ["Al", 0.5697, 0.2091, 0.8418], ["O", 0.6725, 0.7997, 0.2169], ["Al", 0.3454, 0.0644, 0.7644], ["N", 0.279, 0.3507, 0.421], ["Ga", 0.3901, 0.6462, 0.3657], ["O", 0.5751, 0.9124, 0.4815], ["O", 0.7985, 0.9552, 0.6732], ["O", 0.0934, 0.8344, 0.559], ["Ga", 0.8094, 0.6001, 0.6985], ["O", 0.1205, 0.9102, 0.9122], ["Ga", 0.2956, 0.4786, 0.7613], ["Al", 0.2477, 0.0396, 0.8765], ["O", 0.5812, 0.511, 0.2683], ["O", 0.8712, 0.5503, 0.4328], ["Ga", 0.7297, 0.0155, 0.4367], ["O", 0.311, 0.9004, 0.4944], ["O", 0.5821, 0.5461, 0.6274], ["N", 0.7435, 0.4688, 0.5254], ["O", 0.4241, 0.0537, 0.8694], ["Ga", 0.4739, 0.0365, 0.6096], ["O", 0.7757, 0.8797, 0.4127], ["O", 0.3179, 0.6715, 0.528], ["O", 0.1003, 0.7003, 0.7531], ["Al", 0.5414, 0.4162, 0.7931], ["N", 0.8042, 0.7715, 0.8935], ["Ga", 0.5216, 0.1524, 0.3967], ["Ga", 0.7744, 0.2087, 0.5678], ["O", 0.2295, 0.4623, 0.8818], ["O", 0.5812, 0.9184, 0.8369], ["Al", 0.1787, 0.0198, 0.5674], ["Al", 0.9698, 0.7509, 0.9035], ["Al", 0.1856, 0.5072, 0.5504], ["Al", 0.644, 0.3267, 0.719], ["Ga", 0.4912, 0.4908, 0.6865], ["Al", 0.4717, 0.7257, 0.4927], ["N", 0.5243, 0.2291, 0.775], ["N", 0.9962, 0.4637, 0.8204], ["Al", 0.9628, 0.9859, 0.4233], ["Ga", 0.9899, 0.2124, 0.7498], ["N", 0.8041, 0.1444, 0.7707], ["O", 0.5818, 0.0471, 0.6612], ["O", 0.0287, 0.8656, 0.4365], ["O", 0.6356, 0.6046, 0.4358], ["Ga", 0.2921, 0.8497, 0.3652], ["Ga", 0.6147, 0.9478, 0.3283], ["Ga", 0.187, 0.572, 0.8466], ["Al", 0.2158, 0.7748, 0.5424], ["O", 0.4804, 0.3769, 0.4813], ["Al", 0.1458, 0.8029, 0.6966], ["N", 0.1786, 0.5194, 0.6178], ["O", 0.3308, 0.0845, 0.6088], ["Ga", 0.8916, 0.2546, 0.8282], ["O", 0.6747, 0.8018, 0.3246], ["Ga", 0.899, 0.0091, 0.6085], ["O", 0.1097, 0.6961, 0.3714], ["O", 0.7373, 0.0955, 0.2914], ["Al", 0.5677, 0.2883, 0.5156], ["N", 0.3288, 0.0142, 0.3941], ["Ga", 0.7538, 0.4709, 0.3757], ["Al", 0.1514, 0.2656, 0.3688], ["Al", 0.6222, 0.9194, 0.6749], ["O", 0.2469, 0.002, 0.7075], ["O", 0.06, 0.5785, 0.5441], ["O", 0.7161, 0.5329, 0.8222], ["Al", 0.1414, 0.8044, 0.8083], ["N", 0.581, 0.1314, 0.5534], ["Ga", 0.8198, 0.2189, 0.342], ["O", 0.8352, 0.3717, 0.6046], ["O", 0.2381, 0.763, 0.8562], ["O", 0.3784, 0.5666, 0.7003], ["N", 0.1897, 0.9987, 0.8098], ["N", 0.8332, 0.8861, 0.7847], ["H", 0.2566, 0.1797, 0.3118], ["H", 0.6275, 0.7423, 0.1883], ["H", 0.2473, 0.2998, 0.2793], ["H", 0.8765, 0.4512, 0.3051], ["H", 0.8116, 0.8663, 0.8995], ["H", 0.6001, 0.4086, 0.8898], ["H", 0.3806, 0.2726, 0.8907], ["H", 0.718, 0.7005, 0.9125]]}, "structure_after_r2scan": {"lattice_angstrom": [[10.97, 0.0, 0.0], [-5.485, 9.5, 0.0], [0.0, 0.0, 27.115]], "sites_fractional": [["W", 0.1441, 0.7411, 0.0584], ["S", 0.8082, 0.4056, 0.0012], ["S", 0.8103, 0.4071, 0.1171], ["W", 0.3094, 0.0739, 0.0588], ["S", 0.9749, 0.7411, 0.0022], ["S", 0.9771, 0.741, 0.1165], ["W", 0.1437, 0.2416, 0.059], ["S", 0.8108, 0.9094, 0.0011], ["S", 0.8102, 0.9089, 0.1163], ["W", 0.3101, 0.5744, 0.0581], ["S", 0.9772, 0.2415, 0.0007], ["S", 0.9767, 0.2418, 0.1166], ["W", 0.477, 0.9076, 0.0586], ["S", 0.143, 0.5742, 0.0002], ["S", 0.1439, 0.5747, 0.1162], ["W", 0.4757, 0.4069, 0.0588], ["S", 0.1431, 0.0755, 0.0013], ["S", 0.1438, 0.075, 0.1171], ["W", 0.6435, 0.7414, 0.0585], ["S", 0.3098, 0.407, 0.0006], ["S", 0.3102, 0.4087, 0.1166], ["W", 0.8101, 0.0752, 0.0588], ["S", 0.4772, 0.7413, 0.0002], ["S", 0.4764, 0.7405, 0.1162], ["W", 0.6432, 0.2403, 0.0593], ["S", 0.3109, 0.908, 0.0007], ["S", 0.3101, 0.9071, 0.1165], ["W", 0.8093, 0.5726, 0.059], ["S", 0.4767, 0.2403, 0.001], ["S", 0.4759, 0.2405, 0.1168], ["W", 0.9772, 0.9093, 0.0591], ["S", 0.643, 0.573, 0.001], ["S", 0.6427, 0.5738, 0.1163], ["W", 0.9764, 0.408, 0.0585], ["S", 0.6436, 0.0749, 0.0008], ["S", 0.6431, 0.0735, 0.1169], ["N", 0.921, 0.1475, 0.5744], ["Ga", 0.435, 0.2947, 0.6223], ["Al", 0.4201, 0.8888, 0.8439], ["Al", 0.9953, 0.2167, 0.5127], ["O", 0.0557, 0.0765, 0.7263], ["O", 0.5168, 0.5522, 0.3625], ["O", 0.0727, 0.6767, 0.6426], ["N", 0.304, 0.292, 0.6701], ["Al", 0.9842, 0.7046, 0.4007], ["O", 0.5457, 0.782, 0.6316], ["Al", 0.0326, 0.5261, 0.6092], ["Ga", 0.01, 0.4886, 0.7511], ["N", 0.0535, 0.1983, 0.8242], ["N", 0.3668, 0.3837, 0.8016], ["Ga", 0.6586, 0.6843, 0.2726], ["O", 0.9311, 0.0845, 0.4655], ["O", 0.0202, 0.2848, 0.3648], ["Ga", 0.6283, 0.6901, 0.5975], ["O", 0.3068, 0.7695, 0.6923], ["N", 0.2153, 0.0877, 0.5054], ["O", 0.3675, 0.9011, 0.7807], ["O", 0.0782, 0.0685, 0.3794], ["Ga", 0.2158, 0.4081, 0.6674], ["Al", 0.3915, 0.769, 0.7466], ["Ga", 0.3486, 0.7109, 0.634], ["Al", 0.7079, 0.7082, 0.3814], ["O", 0.3486, 0.852, 0.5958], ["Al", 0.2334, 0.3163, 0.852], ["Al", 0.1859, 0.0942, 0.6766], ["O", 0.5478, 0.3532, 0.5691], ["O", 0.5774, 0.8516, 0.7378], ["O", 0.2339, 0.5089, 0.368], ["Ga", 0.9641, 0.7785, 0.619], ["N", 0.6243, 0.4854, 0.7303], ["O", 0.533, 0.3258, 0.8681], ["Ga", 0.4887, 0.3912, 0.3211], ["Ga", 0.2859, 0.2709, 0.4864], ["Al", 0.4931, 0.4294, 0.4186], ["Ga", 0.0417, 0.0269, 0.8035], ["O", 0.2795, 0.2055, 0.89], ["Ga", 0.2409, 0.9819, 0.4556], ["Ga", 0.8071, 0.7211, 0.8221], ["O", 0.314, 0.6335, 0.7916], ["O", 0.8787, 0.2858, 0.5045], ["O", 0.7498, 0.2718, 0.8598], ["Ga", 0.6712, 0.5543, 0.5007], ["Al", 0.7008, 0.9485, 0.7877], ["N", 0.6853, 0.0893, 0.3878], ["O", 0.9053, 0.5677, 0.9133], ["Al", 0.8977, 0.9024, 0.7176], ["Ga", 0.9269, 0.4693, 0.4882], ["O", 0.8376, 0.4378, 0.7208], ["O", 0.5922, 0.6577, 0.5285], ["O", 0.6004, 0.3045, 0.6544], ["N", 0.0747, 0.0014, 0.623], ["N", 0.1861, 0.3664, 0.5083], ["O", 0.0801, 0.4839, 0.4424], ["Al", 0.5134, 0.0101, 0.5026], ["O", 0.8, 0.5852, 0.6288], ["Al", 0.7207, 0.4216, 0.5991], ["N", 0.4386, 0.8083, 0.3385], ["O", 0.8363, 0.6633, 0.3603], ["N", 0.9537, 0.7816, 0.6966], ["N", 0.8859, 0.4126, 0.3396], ["O", 0.9795, 0.7276, 0.8357], ["N", 0.2862, 0.2742, 0.3123], ["N", 0.5682, 0.3351, 0.3753], ["Ga", 0.8574, 0.4814, 0.854], ["Al", 0.2344, 0.4656, 0.4418], ["Al", 0.063, 0.4832, 0.3757], ["O", 0.5566, 0.1621, 0.4666], ["O", 0.4062, 0.6318, 0.4414], ["O", 0.8162, 0.8124, 0.591], ["N", 0.1079, 0.3895, 0.7269], ["Al", 0.574, 0.1992, 0.8415], ["O", 0.6887, 0.7762, 0.2165], ["Al", 0.3503, 0.0532, 0.7638], ["N", 0.2943, 0.3387, 0.4204], ["Ga", 0.4132, 0.6473, 0.3688], ["O", 0.5933, 0.9097, 0.4835], ["O", 0.8087, 0.9562, 0.6752], ["O", 0.1023, 0.8266, 0.5601], ["Ga", 0.8091, 0.5922, 0.6995], ["O", 0.1242, 0.9076, 0.9126], ["Ga", 0.2923, 0.4687, 0.7642], ["Al", 0.253, 0.0328, 0.8763], ["O", 0.5957, 0.4999, 0.271], ["O", 0.8823, 0.538, 0.4299], ["Ga", 0.7462, 0.0121, 0.4384], ["O", 0.3263, 0.8964, 0.4965], ["O", 0.5198, 0.5201, 0.6257], ["N", 0.7678, 0.4628, 0.524], ["O", 0.4276, 0.045, 0.8687], ["Ga", 0.4818, 0.0437, 0.6127], ["O", 0.7871, 0.8715, 0.4147], ["O", 0.3511, 0.6794, 0.5332], ["O", 0.102, 0.6902, 0.7539], ["Al", 0.5431, 0.4063, 0.7946], ["N", 0.8064, 0.7651, 0.893], ["Ga", 0.5363, 0.1446, 0.3981], ["Ga", 0.7917, 0.2068, 0.5687], ["O", 0.23, 0.4543, 0.883], ["O", 0.5849, 0.9099, 0.8377], ["Al", 0.1853, 0.0128, 0.5687], ["Al", 0.9737, 0.7476, 0.9037], ["Al", 0.2174, 0.5097, 0.5488], ["Al", 0.6453, 0.3182, 0.7186], ["Ga", 0.4883, 0.4846, 0.6914], ["Al", 0.4957, 0.7225, 0.4949], ["N", 0.5279, 0.2199, 0.7749], ["N", 0.9978, 0.4549, 0.8208], ["Al", 0.9743, 0.9745, 0.4273], ["Ga", 0.9924, 0.2036, 0.7496], ["N", 0.8075, 0.1363, 0.7714], ["O", 0.5853, 0.0439, 0.6644], ["O", 0.0392, 0.8528, 0.4385], ["O", 0.6528, 0.5951, 0.4361], ["Ga", 0.3046, 0.841, 0.3671], ["Ga", 0.6296, 0.9427, 0.3301], ["Ga", 0.1863, 0.5643, 0.8482], ["Al", 0.2299, 0.7737, 0.5447], ["O", 0.4966, 0.3681, 0.4813], ["Al", 0.143, 0.7878, 0.6965], ["N", 0.2017, 0.5168, 0.6171], ["O", 0.3439, 0.0978, 0.6074], ["Ga", 0.8953, 0.2466, 0.8289], ["O", 0.6857, 0.7942, 0.3261], ["Ga", 0.908, 0.0037, 0.6105], ["O", 0.1207, 0.6883, 0.3719], ["O", 0.7528, 0.0872, 0.2919], ["Al", 0.5883, 0.2849, 0.5156], ["N", 0.3423, 0.0058, 0.396], ["Ga", 0.7651, 0.4629, 0.3732], ["Al", 0.1617, 0.2469, 0.3704], ["Al", 0.6327, 0.9203, 0.6768], ["O", 0.2518, 0.9903, 0.7068], ["O", 0.0878, 0.5764, 0.5436], ["O", 0.7212, 0.5255, 0.8221], ["Al", 0.146, 0.7966, 0.8084], ["N", 0.5969, 0.1299, 0.5561], ["Ga", 0.8378, 0.2133, 0.3419], ["O", 0.8611, 0.3785, 0.6064], ["O", 0.2401, 0.7558, 0.8576], ["O", 0.3809, 0.5665, 0.7052], ["N", 0.1955, 0.9918, 0.8096], ["N", 0.8383, 0.8801, 0.7849], ["H", 0.2624, 0.1725, 0.307], ["H", 0.667, 0.712, 0.1892], ["H", 0.2573, 0.3026, 0.2805], ["H", 0.8948, 0.4438, 0.3038], ["H", 0.8122, 0.8594, 0.8988], ["H", 0.6021, 0.3992, 0.8889], ["H", 0.3853, 0.2654, 0.8894], ["H", 0.7199, 0.6935, 0.9119]]}, "definitions": "The barrier for holes is the channel's valence edge less the insulator's, and that for electrons is the insulator's conduction edge less the channel's. By our own rule, the glass's valence edge passes over one filled level for every 20 anions, which in oxides usually puts it 0.2 to 0.7 eV under the highest, and with nitrogen can put it further. Its conduction edge passes over up to as many empty levels that are spread over fewer than ten atoms.", "run_times": ["r²SCAN and HSE06 on the channel in our DFT code, 2 runs (3 to 12 atoms): 22 to 28 s each on 16 vCPUs (AMD EPYC, Intel Xeon).", "melt, quench and vibrations of the glass with PET-MAD, 6 runs (129 atoms): 1,003 to 2,839 s each on 4 vCPUs (AMD EPYC, Intel Xeon).", "r²SCAN relaxation of the glass in our DFT code, 6 runs (129 atoms): 113 to 293 s each on 16 vCPUs (AMD EPYC, Intel Xeon).", "levels of the glass in our DFT code, once with HSE06 and twice with dielectric-dependent PBE0, 6 runs (129 atoms): 234 to 451 s each on 16 vCPUs (AMD EPYC).", "melt and quench of the film with PET-MAD, 16 runs (154 atoms): 1,710 to 3,673 s each on 4 vCPUs (AMD EPYC, Intel Xeon).", "relaxation of the sheet on the film with PET-MAD and D3, 16 runs (190 atoms): 431 to 1,202 s each on 4 vCPUs (AMD EPYC, Intel Xeon).", "r²SCAN+rVV10 relaxation of the stack in our DFT code, 16 runs (190 atoms): 59 to 179 s each on 16 vCPUs (AMD EPYC, Intel Xeon)."]}